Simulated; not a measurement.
{"formula": "AgGa3As2Se2", "space_group": "P-4m2", "property": "point defect", "of": {"defect": "Mn on Ga's site", "site": ["Ga", "2f", 0.5, 0.5, 0.2637]}, "method": {"name": "HSE06 supercell at one k-point, with the atoms held where r²SCAN left them after a search in PBEsol, and corrected for its size", "program": "VASP 6.6.1, with our DFT code for the band gap and the permittivities, and pydefect 0.10.1 for the correction", "known_error": "Twelve levels of V to Ni in five semiconductors, none an oxide or halide, lay 0.2 eV too near the valence band on average and up to 0.75."}, "notes": ["Where Mn has a partly filled d or f shell, its levels are less sure, since its structures and spins are r²SCAN's, and a hybrid too can misplace such a shell.", "Only the nearest neighbours are listed, so longer bonds may be left out.", "The remaining notes are on the crystal's structure and ground state.", "r²SCAN puts Cu's and Ag's filled d levels too high, so such a compound's gap is typically 0.6 to 1.1 eV too narrow, and can close."], "caution": "Some of these results are doubtful; see the notes after them.", "values": {"host_band_gap_eV": 0.94, "stable_charges": [0, -1], "transition_levels": [{"charges": "0/-1", "above_valence_band_eV": null, "below_conduction_band_eV": null}]}, "structure": {"cell": {"a": 3.992, "c": 11.979}, "sites": [["Ag", "1a", 0, 0, 0], ["Ga", "1d", 0, 0, 0.5], ["Ga", "2f", 0.5, 0.5, 0.2637], ["As", "2g", 0, 0.5, 0.3815], ["Se", "2g", 0, 0.5, 0.855]], "relaxed_in": "r²SCAN", "starting_structure": "a calculated one, made by putting other elements into a structure from the Materials Project or the Crystallography Open Database and relaxing it with the learned potential PET-OMat"}, "ground_state": {"method": "r²SCAN", "program": "our DFT code", "energy_above_hull_meV_per_atom": 16, "magnetic_order": "none"}, "notes_on_the_results": {"notes": ["Charges from +4 to −4 were calculated, in a supercell of 64 atoms whose images lie 11.3 Å apart. There, at one mean-value k-point, away from Γ, VASP relaxed 50 defect structures with PBEsol, and then, with r²SCAN, the best at each charge that the defect held. A relaxation stops, often at its first step in the second functional, once it is predicted to gain under 4 meV more in the first or 8 meV in the second, and that gain is counted. One that runs out of steps may have up to 50 meV left. The size correction (after Kumagai and Oba) uses a static permittivity of 10.4 to 11.9 by axis, from our DFT code's perturbation theory with r²SCAN. That functional gives this crystal a direct gap of only 0.45 eV, so the permittivity is a rough one, from a coarse k-mesh that avoids the points of high symmetry. Of two sites it is on the one that is lowest at a charge of +4, by 0.10 eV in PBEsol. Its other charges were started only there, and on another site its levels may differ.", "VASP then ran HSE06 on two of the defect's structures and on the perfect cell, with the atoms held. Those are the states that were stable in r²SCAN or might become so, and the hybrid hasn't tested any other charge. The valence-band top is the perfect cell's highest level, moved by r²SCAN's step from its k-point to the true top, and the gap of 0.9 eV is HSE06's by our DFT code.", "A carrier is widely spread in the hybrid. In so small a cell its exchange with itself and the size correction then make its level too deep, so that isn't settled. In our tests such acceptors came out 0.15 to 0.35 eV deeper than measured.", "As the Fermi level rises through the gap, the defect's charge goes from 0 to −1. (0/−1) isn't settled, and came out 0.08 eV above the valence-band top and 0.87 eV below the conduction-band bottom. No positive state was found to be stable in the gap.", "Counting from the valence-band top, the study from r²SCAN's energies, in the same gap, has (0/−1) at 0.29 eV.", "At a charge of 0, with four unpaired electrons and 88% of the atoms' spin on one Mn, it has 2 Se at 2.46 Å and 2 As at 2.50 Å, where Ga had 2 As at 2.44 Å and 2 Se at 2.45 Å. At a charge of −1, with five unpaired electrons and 96% of the atoms' spin on one Mn, it has 2 Se at 2.50 Å and 2 As at 2.53 Å, where Ga had 2 As at 2.44 Å and 2 Se at 2.45 Å.", "At a charge of 0 a carrier has a wide orbital, which in so small a cell gains up to 0.09 eV too much by exchange with itself, so it may be bound that much less."]}, "run_times": {"this_property": ["Our DFT code, r²SCAN single point (8 atoms, 50 k-points): 8 s on 4 vCPUs (AMD EPYC).", "Our DFT code, HSE06 single point with band energies (8 atoms, 147 k-points, bands at 1 k-point): 65 s on 16 vCPUs (AMD EPYC).", "Our DFT code, HSE06 single point (8 atoms, 147 k-points): 44 s on 16 vCPUs (AMD EPYC).", "Our DFT code, r²SCAN single point with band energies (8 atoms, 150 k-points, bands at 4 k-points): 10 s on 4 vCPUs (AMD EPYC).", "Our DFT code, r²SCAN DFPT permittivity and Born charges with their ground state (8 atoms, 50 k-points): 4.7 min on 4 vCPUs (AMD EPYC).", "Our DFT code, r²SCAN DFPT Γ-point phonons with their ground state (8 atoms, 50 k-points): 18 min on 4 vCPUs (AMD EPYC).", "pydefect, finite-size charge corrections, 49 runs: 2 to 4 s each on 4 vCPUs, summing to 2.2 min.", "Its runs, timed or not, include those on the perfect crystal, and the semilocal search for the defect's structures."]}}